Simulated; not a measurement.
{"formula": "LiCuO", "space_group": "I4/mmm", "property": "point defect", "of": {"defect": "F on O's site"}, "method": {"name": "HSE06 supercell at one k-point, with the atoms held where r²SCAN left them after a search in PBEsol, and corrected for its size", "program": "VASP 6.6.1, with our DFT code for the band gap and the permittivities, and pydefect 0.10.1 for the correction"}, "notes": ["Charges from +1 to −1 were calculated, in a supercell of 96 atoms whose images lie 11.4 Å apart. There, at one mean-value k-point, away from Γ, VASP relaxed twelve defect structures with PBEsol, and then, with r²SCAN, the best at each charge that the defect held. A relaxation stops, often at its first step in the second functional, once it is predicted to gain under 4 meV more in the first or 8 meV in the second, and that gain is counted. One that runs out of steps may have up to 50 meV left. The size correction (after Kumagai and Oba) uses a static permittivity of 6.4 to 8.6 by axis.", "Only the nearest neighbours are listed, so longer bonds may be left out.", "The remaining notes are on the crystal's structure and ground state.", "r²SCAN puts Cu's and Ag's filled d levels too high, so such a compound's gap is typically 0.8 to 1.5 eV too narrow, and can close."], "caution": "Some of these results are doubtful; see the notes after them.", "values": {"host_band_gap_eV": 2.29, "stable_charges": null, "transition_levels": [{"charges": "+1/-1", "above_valence_band_eV": null, "below_conduction_band_eV": null}]}, "structure": {"cell": {"a": 8.394, "c": 3.824}, "sites": [["Li", "8i", 0.3518, 0, 0], ["Cu", "8h", 0.3412, 0.3412, 0], ["O", "8j", 0.1904, 0.5, 0]], "relaxed_in": "r²SCAN", "starting_structure": "a measured one from the Crystallography Open Database"}, "ground_state": {"method": "r²SCAN", "program": "our DFT code", "energy_above_hull_meV_per_atom": 0, "magnetic_order": "none"}, "notes_on_the_results": {"notes": ["VASP then ran HSE06 on four of the defect's structures and on the perfect cell, with the atoms held. Those are the states that were stable in r²SCAN or might become so, and the hybrid hasn't tested any other charge. The valence-band top is the perfect cell's highest level, moved by r²SCAN's step from its k-point to the true top, and the gap of 2.3 eV is HSE06's by our DFT code.", "As the Fermi level rises through the gap, the defect's charge seems to go from +1 to −1. (+1/−1) isn't settled: at a charge of 0, the study in r²SCAN, with self-interaction taken out, traps its electron, and the hybrid binds it less than that study does, and by under 0.6 eV if at all, on a structure from that study. Whatever that state's energy, the charges +1 and −1 cross 1.65 eV above the valence-band top and 0.65 eV below the conduction-band bottom, so the donor level is at least that deep. The charge of −1 may not be stable at all, since the state at a charge of 0 may lie lower.", "Counting from the valence-band top, the study from r²SCAN's energies, in the same gap, has (+1/0) at 1.34 eV; (0/−1) unsettled at 1.76 eV. That study's energy at a charge of 0 isn't plain r²SCAN's, whose self-interaction tends to spread a carrier. The trapped electron's energy is taken from its orbital, as calculated in the same structure without that carrier. Not all of that study's levels are settled.", "At a charge of +1, it has 2 Cu at 1.95 Å and 4 Li at 2.02 to 2.20 Å, where O had 2 Cu at 1.84 Å and 4 Li at 1.94 to 2.03 Å. At a charge of −1, it has 4 Li at 1.80 to 1.98 Å, where O had 2 Cu at 1.84 Å and 4 Li at 1.94 to 2.03 Å (of which 2 Cu are now 2.68 Å away), and lies 0.4 Å off the site, and 2 Cu atoms have moved 1.1 Å off their sites.", "With self-interaction taken out, the study in r²SCAN traps an electron 0.95 eV from the conduction-band bottom, at a charge of 0. Methods can differ by half an eV or more on such a carrier, even on one structure.", "These further numbers aren't settled. A state at a charge of 0 isn't counted, since a carrier is bound less than in r²SCAN with its self-interaction taken out. If it is counted, then by HSE06's own states, at +1, 0 and −1, the metastable (+1/0) lies 0.57 eV below the conduction-band bottom."], "on_the_method": {"known_error": "Twenty donors' levels were 0.13 eV from measured ones on average, but the eight deeper than 0.1 eV were 0.3 off and the worst 1.2."}}, "run_times": {"this_property": ["Our DFT code, r²SCAN single point (12 atoms, 81 k-points): 9 s on 4 vCPUs (AMD EPYC).", "Our DFT code, HSE06 single point with band energies (12 atoms, 192 k-points, bands at 2 k-points): 51 s on 16 vCPUs (AMD EPYC).", "Our DFT code, r²SCAN single point with band energies (12 atoms, 192 k-points, bands at 4 k-points): 8 s on 4 vCPUs (AMD EPYC).", "Our DFT code, r²SCAN DFPT Γ-point phonons, permittivity and Born charges with their ground state (12 atoms, 160 k-points, further k-points of its own for the field's response): 24 s on 16 vCPUs (AMD EPYC).", "pydefect, finite-size charge corrections, 17 runs: 2 to 4 s each on 4 vCPUs (AMD EPYC), summing to 48 s.", "Its runs, timed or not, include those on the perfect crystal, and the semilocal search for the defect's structures."]}}